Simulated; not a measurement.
{"formula": "C4H10CaN2O5", "space_group": "P-1", "property": "infrared spectrum", "method": {"name": "r²SCAN+rVV10, from the harmonic vibrations at Γ and the Born charges, with the response to a field in r²SCAN", "program": "dft", "known_error": "In our tests of r²SCAN on 200 measured infrared and Raman lines of 41 crystals, half of the frequencies were within 1.6% and nine in ten within 7%, soft ones worst, but no intensity was compared with a measurement."}, "notes": ["By symmetry, the optical modes are 66Ag, seen in Raman spectra alone; and 63Au, seen in infrared spectra alone.", "Only a few kinds of bond are examined in naming a mode's motion, so it may also stretch others.", "The lines are at their harmonic, transverse frequencies. Stability away from Γ wasn't calculated. Intensities are areas, averaged over directions and for a mole of the formula as it's written. A relative one has the largest as 100, and is null where symmetry forbids the line. Only the main shares of the kinetic energy are given.", "Harmonic stretches of bonds to H lie several per cent above the real ones.", "The remaining notes are on the crystal's structure and ground state.", "The gap in r²SCAN+rVV10 is typically 20 to 30% too narrow, by our tests."], "caution": "Some of these results are doubtful; see the notes after them.", "values": {"infrared_active_lines": 63, "strongest_line_cm-1": 3189, "its_intensity_km_per_mol": 1786, "total_intensity_km_per_mol": 10317, "highest_polar_longitudinal_frequency_cm-1": 3559, "lines": [{"frequency_cm-1": 59, "symmetry": "Ag", "relative_intensity": null, "raman_active": true, "kinetic_energy": "O 51%, C 20%, N 15%"}, {"frequency_cm-1": 61, "symmetry": "Au", "relative_intensity": 0, "raman_active": false, "kinetic_energy": "O 61%, C 19%"}, {"frequency_cm-1": 85, "symmetry": "Ag", "relative_intensity": null, "raman_active": true, "kinetic_energy": "O 71%, C 16%"}, {"frequency_cm-1": 102, "symmetry": "Ag", "relative_intensity": null, "raman_active": true, "kinetic_energy": "O 63%, C 16%"}, {"frequency_cm-1": 111, "symmetry": "Ag", "relative_intensity": null, "raman_active": true, "kinetic_energy": "O 45%, C 21%, N 16%"}, {"frequency_cm-1": 114, "symmetry": "Au", "relative_intensity": 0, "raman_active": false, "kinetic_energy": "C 42%, H 31%, O 16%"}, {"frequency_cm-1": 120, "symmetry": "Au", "relative_intensity": 0, "raman_active": false, "kinetic_energy": "H 53%, N 21%, C 19%", "motion": "bends C₂H₄O₂N groups"}, {"frequency_cm-1": 127, "symmetry": "Ag", "relative_intensity": null, "raman_active": true, "kinetic_energy": "N 43%, H 26%, O 23%"}, {"frequency_cm-1": 133, "symmetry": "Au", "relative_intensity": 1, "raman_active": false, "kinetic_energy": "O 63%"}, {"frequency_cm-1": 134, "symmetry": "Ag", "relative_intensity": null, "raman_active": true, "kinetic_energy": "C 49%, H 27%"}, {"frequency_cm-1": 139, "symmetry": "Au", "relative_intensity": 1, "raman_active": false, "kinetic_energy": "C 31%, O 26%, N 24%", "motion": "turns C₂H₄O₂N groups"}, {"frequency_cm-1": 139, "symmetry": "Ag", "relative_intensity": null, "raman_active": true, "kinetic_energy": "O 53%"}, {"frequency_cm-1": 154, "symmetry": "Ag", "relative_intensity": null, "raman_active": true, "kinetic_energy": "O 35%, C 26%, N 20%"}, {"frequency_cm-1": 157, "symmetry": "Au", "relative_intensity": 1, "raman_active": false, "kinetic_energy": "O 67%, C 19%"}, {"frequency_cm-1": 160, "symmetry": "Ag", "relative_intensity": null, "raman_active": true, "kinetic_energy": "O 48%, C 25%", "motion": "shifts C₂H₄O₂N groups"}, {"frequency_cm-1": 162, "symmetry": "Au", "relative_intensity": 2, "raman_active": false, "kinetic_energy": "O 58%, C 16%"}, {"frequency_cm-1": 172, "symmetry": "Au", "relative_intensity": 0, "raman_active": false, "kinetic_energy": "O 38%, N 25%, C 19%"}, {"frequency_cm-1": 173, "symmetry": "Ag", "relative_intensity": null, "raman_active": true, "kinetic_energy": "C 28%, H 25%, O 21%"}, {"frequency_cm-1": 177, "symmetry": "Ag", "relative_intensity": null, "raman_active": true, "kinetic_energy": "O 71%, C 15%"}, {"frequency_cm-1": 178, "symmetry": "Au", "relative_intensity": 2, "raman_active": false, "kinetic_energy": "O 60%"}, {"frequency_cm-1": 187, "symmetry": "Ag", "relative_intensity": null, "raman_active": true, "kinetic_energy": "Ca 55%, O 20%"}, {"frequency_cm-1": 195, "symmetry": "Ag", "relative_intensity": null, "raman_active": true, "kinetic_energy": "O 72%"}, {"frequency_cm-1": 196, "symmetry": "Au", "relative_intensity": 2, "raman_active": false, "kinetic_energy": "O 76%"}, {"frequency_cm-1": 203, "symmetry": "Ag", "relative_intensity": null, "raman_active": true, "kinetic_energy": "O 42%, Ca 25%, N 21%", "motion": "turns C₂H₄O₂N groups"}, {"frequency_cm-1": 209, "symmetry": "Au", "relative_intensity": 8, "raman_active": false, "kinetic_energy": "O 64%, Ca 17%"}, {"frequency_cm-1": 209, "symmetry": "Ag", "relative_intensity": null, "raman_active": true, "kinetic_energy": "N 35%, O 32%, H 20%"}, {"frequency_cm-1": 211, "symmetry": "Au", "relative_intensity": 2, "raman_active": false, "kinetic_energy": "N 42%, H 24%, O 18%"}, {"frequency_cm-1": 231, "symmetry": "Ag", "relative_intensity": null, "raman_active": true, "kinetic_energy": "O 32%, Ca 24%, C 22%"}, {"frequency_cm-1": 232, "symmetry": "Au", "relative_intensity": 7, "raman_active": false, "kinetic_energy": "O 45%, Ca 25%"}, {"frequency_cm-1": 241, "symmetry": "Ag", "relative_intensity": null, "raman_active": true, "kinetic_energy": "O 37%, N 29%, Ca 16%", "motion": "turns C₂H₄O₂N groups"}, {"frequency_cm-1": 241, "symmetry": "Au", "relative_intensity": 5, "raman_active": false, "kinetic_energy": "O 35%, Ca 28%, N 20%"}, {"frequency_cm-1": 266, "symmetry": "Ag", "relative_intensity": null, "raman_active": true, "kinetic_energy": "Ca 40%, O 35%"}, {"frequency_cm-1": 282, "symmetry": "Ag", "relative_intensity": null, "raman_active": true, "kinetic_energy": "O 68%", "motion": "shifts H₂O groups"}, {"frequency_cm-1": 285, "symmetry": "Au", "relative_intensity": 7, "raman_active": false, "kinetic_energy": "O 48%, Ca 26%"}, {"frequency_cm-1": 303, "symmetry": "Au", "relative_intensity": 1, "raman_active": false, "kinetic_energy": "Ca 37%, O 32%"}, {"frequency_cm-1": 313, "symmetry": "Au", "relative_intensity": 1, "raman_active": false, "kinetic_energy": "O 54%, Ca 20%"}, {"frequency_cm-1": 317, "symmetry": "Ag", "relative_intensity": null, "raman_active": true, "kinetic_energy": "O 60%, Ca 22%"}, {"frequency_cm-1": 371, "symmetry": "Ag", "relative_intensity": null, "raman_active": true, "kinetic_energy": "O 43%, N 29%, H 17%", "motion": "bends C₂H₄O₂N groups"}, {"frequency_cm-1": 372, "symmetry": "Au", "relative_intensity": 1, "raman_active": false, "kinetic_energy": "O 48%, N 31%", "motion": "bends C₂H₄O₂N groups"}, {"frequency_cm-1": 384, "symmetry": "Au", "relative_intensity": 1, "raman_active": false, "kinetic_energy": "O 46%, N 31%, H 15%", "motion": "bends C₂H₄O₂N groups"}, {"frequency_cm-1": 394, "symmetry": "Ag", "relative_intensity": null, "raman_active": true, "kinetic_energy": "O 40%, N 33%, H 17%", "motion": "bends C₂H₄O₂N groups"}, {"frequency_cm-1": 398, "symmetry": "Ag", "relative_intensity": null, "raman_active": true, "kinetic_energy": "H 58%, N 21%", "motion": "bends C₂H₄O₂N groups"}, {"frequency_cm-1": 402, "symmetry": "Au", "relative_intensity": 7, "raman_active": false, "kinetic_energy": "H 62%, N 16%", "motion": "bends C₂H₄O₂N groups"}, {"frequency_cm-1": 495, "symmetry": "Au", "relative_intensity": 12, "raman_active": false, "kinetic_energy": "H 70%, N 16%", "motion": "bends C₂H₄O₂N groups"}, {"frequency_cm-1": 501, "symmetry": "Ag", "relative_intensity": null, "raman_active": true, "kinetic_energy": "H 76%", "motion": "bends C₂H₄O₂N groups"}, {"frequency_cm-1": 532, "symmetry": "Ag", "relative_intensity": null, "raman_active": true, "kinetic_energy": "O 42%, C 20%, H 20%", "motion": "bends C₂H₄O₂N groups"}, {"frequency_cm-1": 539, "symmetry": "Au", "relative_intensity": 2, "raman_active": false, "kinetic_energy": "O 38%, H 27%, C 19%", "motion": "bends C₂H₄O₂N groups"}, {"frequency_cm-1": 540, "symmetry": "Au", "relative_intensity": 1, "raman_active": false, "kinetic_energy": "O 43%, N 23%, C 17%", "motion": "bends C₂H₄O₂N groups"}, {"frequency_cm-1": 541, "symmetry": "Ag", "relative_intensity": null, "raman_active": true, "kinetic_energy": "O 36%, H 24%, C 21%", "motion": "bends C₂H₄O₂N groups"}, {"frequency_cm-1": 566, "symmetry": "Ag", "relative_intensity": null, "raman_active": true, "kinetic_energy": "C 38%, O 28%, H 27%", "motion": "bends C₂H₄O₂N groups"}, {"frequency_cm-1": 569, "symmetry": "Ag", "relative_intensity": null, "raman_active": true, "kinetic_energy": "C 34%, O 32%, H 25%", "motion": "bends C₂H₄O₂N groups"}, {"frequency_cm-1": 571, "symmetry": "Au", "relative_intensity": 0, "raman_active": false, "kinetic_energy": "C 38%, H 29%, O 28%", "motion": "bends C₂H₄O₂N groups"}, {"frequency_cm-1": 575, "symmetry": "Au", "relative_intensity": 3, "raman_active": false, "kinetic_energy": "C 38%, O 27%, H 27%", "motion": "bends C₂H₄O₂N groups"}, {"frequency_cm-1": 696, "symmetry": "Au", "relative_intensity": 14, "raman_active": false, "kinetic_energy": "O 37%, C 31%, H 27%", "motion": "bends C₂H₄O₂N groups"}, {"frequency_cm-1": 702, "symmetry": "Ag", "relative_intensity": null, "raman_active": true, "kinetic_energy": "O 39%, C 33%, H 22%", "motion": "bends C₂H₄O₂N groups"}, {"frequency_cm-1": 715, "symmetry": "Ag", "relative_intensity": null, "raman_active": true, "kinetic_energy": "O 44%, C 40%", "motion": "bends C₂H₄O₂N groups"}, {"frequency_cm-1": 715, "symmetry": "Au", "relative_intensity": 3, "raman_active": false, "kinetic_energy": "O 45%, C 40%", "motion": "bends C₂H₄O₂N groups"}, {"frequency_cm-1": 754, "symmetry": "Au", "relative_intensity": 11, "raman_active": false, "kinetic_energy": "H 80%", "motion": "turns H₂O groups"}, {"frequency_cm-1": 763, "symmetry": "Ag", "relative_intensity": null, "raman_active": true, "kinetic_energy": "H 85%", "motion": "turns H₂O groups"}, {"frequency_cm-1": 828, "symmetry": "Au", "relative_intensity": 20, "raman_active": false, "kinetic_energy": "H 89%", "motion": "turns H₂O groups"}, {"frequency_cm-1": 832, "symmetry": "Ag", "relative_intensity": null, "raman_active": true, "kinetic_energy": "H 86%", "motion": "turns H₂O groups"}, {"frequency_cm-1": 880, "symmetry": "Au", "relative_intensity": 3, "raman_active": false, "kinetic_energy": "H 58%, O 21%, C 18%"}, {"frequency_cm-1": 880, "symmetry": "Ag", "relative_intensity": null, "raman_active": true, "kinetic_energy": "H 59%, O 20%, C 18%"}, {"frequency_cm-1": 911, "symmetry": "Au", "relative_intensity": 2, "raman_active": false, "kinetic_energy": "O 45%, C 35%, H 19%", "motion": "stretches C–C"}, {"frequency_cm-1": 915, "symmetry": "Ag", "relative_intensity": null, "raman_active": true, "kinetic_energy": "O 46%, C 37%, H 17%", "motion": "stretches C–C"}, {"frequency_cm-1": 925, "symmetry": "Au", "relative_intensity": 2, "raman_active": false, "kinetic_energy": "H 49%, C 45%", "motion": "bends C₂H₄O₂N groups"}, {"frequency_cm-1": 932, "symmetry": "Ag", "relative_intensity": null, "raman_active": true, "kinetic_energy": "H 50%, C 45%", "motion": "bends C₂H₄O₂N groups"}, {"frequency_cm-1": 936, "symmetry": "Au", "relative_intensity": 5, "raman_active": false, "kinetic_energy": "H 48%, C 45%", "motion": "bends C₂H₄O₂N groups"}, {"frequency_cm-1": 946, "symmetry": "Au", "relative_intensity": 6, "raman_active": false, "kinetic_energy": "H 65%, N 17%", "motion": "bends C₂H₄O₂N groups"}, {"frequency_cm-1": 948, "symmetry": "Ag", "relative_intensity": null, "raman_active": true, "kinetic_energy": "H 52%, C 38%", "motion": "bends C₂H₄O₂N groups"}, {"frequency_cm-1": 959, "symmetry": "Ag", "relative_intensity": null, "raman_active": true, "kinetic_energy": "H 68%, C 17%"}, {"frequency_cm-1": 962, "symmetry": "Ag", "relative_intensity": null, "raman_active": true, "kinetic_energy": "H 34%, C 29%, O 22%"}, {"frequency_cm-1": 963, "symmetry": "Au", "relative_intensity": 2, "raman_active": false, "kinetic_energy": "H 46%, O 28%, C 21%"}, {"frequency_cm-1": 1043, "symmetry": "Au", "relative_intensity": 12, "raman_active": false, "kinetic_energy": "H 38%, N 32%, C 29%"}, {"frequency_cm-1": 1052, "symmetry": "Ag", "relative_intensity": null, "raman_active": true, "kinetic_energy": "H 37%, N 33%, C 29%"}, {"frequency_cm-1": 1108, "symmetry": "Au", "relative_intensity": 2, "raman_active": false, "kinetic_energy": "C 37%, H 34%, N 27%", "motion": "stretches C–N"}, {"frequency_cm-1": 1111, "symmetry": "Ag", "relative_intensity": null, "raman_active": true, "kinetic_energy": "H 39%, C 34%, N 24%", "motion": "stretches C–N"}, {"frequency_cm-1": 1144, "symmetry": "Au", "relative_intensity": 3, "raman_active": false, "kinetic_energy": "H 56%, C 26%", "motion": "bends C₂H₄O₂N groups"}, {"frequency_cm-1": 1149, "symmetry": "Ag", "relative_intensity": null, "raman_active": true, "kinetic_energy": "H 63%, C 22%", "motion": "bends C₂H₄O₂N groups"}, {"frequency_cm-1": 1190, "symmetry": "Ag", "relative_intensity": null, "raman_active": true, "kinetic_energy": "H 83%", "motion": "bends C₂H₄O₂N groups"}, {"frequency_cm-1": 1193, "symmetry": "Au", "relative_intensity": 0, "raman_active": false, "kinetic_energy": "H 82%, C 16%", "motion": "bends C₂H₄O₂N groups"}, {"frequency_cm-1": 1221, "symmetry": "Ag", "relative_intensity": null, "raman_active": true, "kinetic_energy": "H 87%", "motion": "bends C₂H₄O₂N groups"}, {"frequency_cm-1": 1222, "symmetry": "Au", "relative_intensity": 0, "raman_active": false, "kinetic_energy": "H 87%", "motion": "bends C₂H₄O₂N groups"}, {"frequency_cm-1": 1332, "symmetry": "Au", "relative_intensity": 8, "raman_active": false, "kinetic_energy": "H 65%, C 26%", "motion": "bends C₂H₄O₂N groups"}, {"frequency_cm-1": 1332, "symmetry": "Ag", "relative_intensity": null, "raman_active": true, "kinetic_energy": "H 64%, C 26%", "motion": "bends C₂H₄O₂N groups"}, {"frequency_cm-1": 1347, "symmetry": "Au", "relative_intensity": 9, "raman_active": false, "kinetic_energy": "H 57%, C 27%", "motion": "bends C₂H₄O₂N groups"}, {"frequency_cm-1": 1349, "symmetry": "Ag", "relative_intensity": null, "raman_active": true, "kinetic_energy": "H 58%, C 26%", "motion": "bends C₂H₄O₂N groups"}, {"frequency_cm-1": 1357, "symmetry": "Au", "relative_intensity": 0, "raman_active": false, "kinetic_energy": "H 84%", "motion": "bends C₂H₄O₂N groups"}, {"frequency_cm-1": 1359, "symmetry": "Ag", "relative_intensity": null, "raman_active": true, "kinetic_energy": "H 84%", "motion": "bends C₂H₄O₂N groups"}, {"frequency_cm-1": 1377, "symmetry": "Au", "relative_intensity": 1, "raman_active": false, "kinetic_energy": "H 85%", "motion": "bends C₂H₄O₂N groups"}, {"frequency_cm-1": 1385, "symmetry": "Ag", "relative_intensity": null, "raman_active": true, "kinetic_energy": "H 85%", "motion": "bends C₂H₄O₂N groups"}, {"frequency_cm-1": 1411, "symmetry": "Ag", "relative_intensity": null, "raman_active": true, "kinetic_energy": "C 40%, H 38%, O 21%"}, {"frequency_cm-1": 1412, "symmetry": "Au", "relative_intensity": 17, "raman_active": false, "kinetic_energy": "H 48%, C 35%, O 17%"}, {"frequency_cm-1": 1415, "symmetry": "Ag", "relative_intensity": null, "raman_active": true, "kinetic_energy": "C 43%, H 37%, O 20%"}, {"frequency_cm-1": 1419, "symmetry": "Au", "relative_intensity": 15, "raman_active": false, "kinetic_energy": "C 51%, O 25%, H 23%", "motion": "stretches C–O symmetrically"}, {"frequency_cm-1": 1450, "symmetry": "Au", "relative_intensity": 1, "raman_active": false, "kinetic_energy": "H 58%, C 30%", "motion": "bends C₂H₄O₂N groups"}, {"frequency_cm-1": 1457, "symmetry": "Ag", "relative_intensity": null, "raman_active": true, "kinetic_energy": "H 65%, C 26%", "motion": "bends C₂H₄O₂N groups"}, {"frequency_cm-1": 1459, "symmetry": "Au", "relative_intensity": 4, "raman_active": false, "kinetic_energy": "H 78%, C 17%", "motion": "bends C₂H₄O₂N groups"}, {"frequency_cm-1": 1462, "symmetry": "Ag", "relative_intensity": null, "raman_active": true, "kinetic_energy": "H 69%, C 23%", "motion": "bends C₂H₄O₂N groups"}, {"frequency_cm-1": 1561, "symmetry": "Au", "relative_intensity": 39, "raman_active": false, "kinetic_energy": "C 52%, H 27%, O 20%", "motion": "stretches C–O antisymmetrically"}, {"frequency_cm-1": 1572, "symmetry": "Au", "relative_intensity": 81, "raman_active": false, "kinetic_energy": "C 58%, O 21%, H 20%", "motion": "stretches C–O antisymmetrically"}, {"frequency_cm-1": 1577, "symmetry": "Ag", "relative_intensity": null, "raman_active": true, "kinetic_energy": "H 80%"}, {"frequency_cm-1": 1598, "symmetry": "Ag", "relative_intensity": null, "raman_active": true, "kinetic_energy": "C 60%, O 22%, H 17%", "motion": "stretches C–O antisymmetrically"}, {"frequency_cm-1": 1602, "symmetry": "Ag", "relative_intensity": null, "raman_active": true, "kinetic_energy": "C 64%, O 24%", "motion": "stretches C–O antisymmetrically"}, {"frequency_cm-1": 1621, "symmetry": "Au", "relative_intensity": 10, "raman_active": false, "kinetic_energy": "H 78%", "motion": "bends H₂O groups"}, {"frequency_cm-1": 1640, "symmetry": "Ag", "relative_intensity": null, "raman_active": true, "kinetic_energy": "H 89%", "motion": "bends C₂H₄O₂N groups"}, {"frequency_cm-1": 1644, "symmetry": "Au", "relative_intensity": 3, "raman_active": false, "kinetic_energy": "H 82%", "motion": "bends C₂H₄O₂N groups"}, {"frequency_cm-1": 1661, "symmetry": "Au", "relative_intensity": 5, "raman_active": false, "kinetic_energy": "H 80%", "motion": "bends C₂H₄O₂N groups"}, {"frequency_cm-1": 1666, "symmetry": "Ag", "relative_intensity": null, "raman_active": true, "kinetic_energy": "H 87%"}, {"frequency_cm-1": 3009, "symmetry": "Ag", "relative_intensity": null, "raman_active": true, "kinetic_energy": "H 94%", "motion": "stretches C–H symmetrically"}, {"frequency_cm-1": 3010, "symmetry": "Au", "relative_intensity": 2, "raman_active": false, "kinetic_energy": "H 94%", "motion": "stretches C–H symmetrically"}, {"frequency_cm-1": 3013, "symmetry": "Ag", "relative_intensity": null, "raman_active": true, "kinetic_energy": "H 94%", "motion": "stretches C–H symmetrically"}, {"frequency_cm-1": 3013, "symmetry": "Au", "relative_intensity": 1, "raman_active": false, "kinetic_energy": "H 94%", "motion": "stretches C–H symmetrically"}, {"frequency_cm-1": 3056, "symmetry": "Au", "relative_intensity": 0, "raman_active": false, "kinetic_energy": "H 91%", "motion": "stretches C–H antisymmetrically"}, {"frequency_cm-1": 3060, "symmetry": "Ag", "relative_intensity": null, "raman_active": true, "kinetic_energy": "H 91%", "motion": "stretches C–H antisymmetrically"}, {"frequency_cm-1": 3067, "symmetry": "Au", "relative_intensity": 0, "raman_active": false, "kinetic_energy": "H 91%", "motion": "stretches C–H antisymmetrically"}, {"frequency_cm-1": 3068, "symmetry": "Ag", "relative_intensity": null, "raman_active": true, "kinetic_energy": "H 91%", "motion": "stretches C–H antisymmetrically"}, {"frequency_cm-1": 3189, "symmetry": "Au", "relative_intensity": 100, "raman_active": false, "kinetic_energy": "H 94%", "motion": "stretches O–H"}, {"frequency_cm-1": 3192, "symmetry": "Ag", "relative_intensity": null, "raman_active": true, "kinetic_energy": "H 94%", "motion": "stretches O–H"}, {"frequency_cm-1": 3351, "symmetry": "Ag", "relative_intensity": null, "raman_active": true, "kinetic_energy": "H 93%", "motion": "stretches O–H"}, {"frequency_cm-1": 3357, "symmetry": "Au", "relative_intensity": 89, "raman_active": false, "kinetic_energy": "H 93%", "motion": "stretches O–H"}, {"frequency_cm-1": 3413, "symmetry": "Ag", "relative_intensity": null, "raman_active": true, "kinetic_energy": "H 95%", "motion": "stretches N–H"}, {"frequency_cm-1": 3413, "symmetry": "Au", "relative_intensity": 13, "raman_active": false, "kinetic_energy": "H 95%", "motion": "stretches N–H"}, {"frequency_cm-1": 3465, "symmetry": "Ag", "relative_intensity": null, "raman_active": true, "kinetic_energy": "H 95%", "motion": "stretches N–H symmetrically"}, {"frequency_cm-1": 3467, "symmetry": "Au", "relative_intensity": 2, "raman_active": false, "kinetic_energy": "H 95%", "motion": "stretches N–H symmetrically"}, {"frequency_cm-1": 3523, "symmetry": "Ag", "relative_intensity": null, "raman_active": true, "kinetic_energy": "H 92%", "motion": "stretches N–H antisymmetrically"}, {"frequency_cm-1": 3524, "symmetry": "Au", "relative_intensity": 10, "raman_active": false, "kinetic_energy": "H 92%", "motion": "stretches N–H antisymmetrically"}, {"frequency_cm-1": 3554, "symmetry": "Ag", "relative_intensity": null, "raman_active": true, "kinetic_energy": "H 92%", "motion": "stretches N–H antisymmetrically"}, {"frequency_cm-1": 3556, "symmetry": "Au", "relative_intensity": 10, "raman_active": false, "kinetic_energy": "H 92%", "motion": "stretches N–H antisymmetrically"}]}, "structure": {"cell": {"a": 6.417, "b": 7.662, "c": 8.013, "alpha": 79.03, "beta": 80.83, "gamma": 72.04}, "sites": [["Ca", "2i", 0.1861, 0.1227, 0.0542], ["C", "2i", 0.015, 0.815, 0.3429], ["C", "2i", 0.2055, 0.8171, 0.4339], ["C", "2i", 0.3928, 0.7367, 0.8728], ["C", "2i", 0.4149, 0.3907, 0.225], ["O", "2i", -0.0034, 0.1083, 0.8104], ["O", "2i", 0.1173, 0.2693, 0.5716], ["O", "2i", 0.208, 0.7055, 0.8827], ["O", "2i", 0.2614, 0.3533, 0.8231], ["O", "2i", 0.4274, 0.8649, 0.9315], ["N", "2i", 0.1971, 0.3823, 0.2026], ["N", "2i", 0.3203, 0.951, 0.3446], ["H", "2i", 0.1195, 0.5019, 0.1305], ["H", "2i", 0.1084, 0.3767, 0.3199], ["H", "2i", 0.1426, 0.839, 0.5657], ["H", "2i", 0.2089, 0.343, 0.7166], ["H", "2i", 0.24, 0.4845, 0.8299], ["H", "2i", 0.3159, 0.6751, 0.4431], ["H", "2i", 0.3104, 0.0477, 0.4187], ["H", "2i", 0.4302, 0.5317, 0.1921], ["H", "2i", 0.4426, 0.3471, 0.3601], ["H", "2i", 0.4817, 0.8878, 0.3123]], "relaxed_in": "r²SCAN+rVV10", "starting_structure": "a measured one from the Crystallography Open Database"}, "ground_state": {"method": "r²SCAN+rVV10", "program": "dft", "energy_above_hull_meV_per_atom": 86, "magnetic_order": "none"}, "notes_on_the_results": {"notes": ["The second strongest line, at 3357 cm⁻¹, is 89% as strong as the strongest, so a small error could make them change places.", "The Born charges, as means over directions and each element's atoms, are 2.46 for Ca, 0.92 for C, −1.43 for O, −0.80 for N and 0.26 for H. A line's dipole needn't follow from the mean Born charges, since their principal values run from −0.23 to 3.03 for C, from −2.54 to −0.65 for O, from −1.07 to −0.55 for N and from −0.13 to 1.45 for H.", "The remaining notes are on the crystal's structure and ground state.", "Its volume ends 7% smaller than in the measured structure from which it began. The calculation leaves out thermal and zero-point expansion."]}, "run_times": {"this_property": ["r²SCAN+rVV10 finite-difference Γ-point phonons with their ground state (44 atoms, 36 k-points): 21 min on 16 vCPUs (Intel Xeon).", "r²SCAN DFPT permittivity and Born charges with their ground state (44 atoms, 36 k-points, further k-points of its own for the field's response): 21 s on 16 vCPUs (AMD EPYC).", "Together these used 5.7 vCPU-hours."]}}